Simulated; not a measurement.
{"formula": "K2OsCOBr5", "space_group": "Pnma", "property": "Mössbauer parameters", "of": {"nucleus": "189Os"}, "method": {"name": "r²SCAN+rVV10", "program": "dft", "known_error": "These runs use the DFT code's usual PAW data, as the ground state did."}, "notes": ["The parameters are for atoms at rest. Velocities are for the γ ray of 36.2 keV. The coupling is eQVzz, for the ground level's tabulated quadrupole moment Q of +860 mb (Stone, IAEA, INDC(NDS)-0833, 2021).", "The hyperfine field rests on the calculated magnetic order, leaves out its orbital and dipolar parts, which can be as large, and isn't given as a value. It has hardly been tested at this nucleus, and may be several times off.", "The isomer shift is against a source of ¹⁸⁹Ir, from the density at the nucleus by a straight line that is fitted to the measured shifts of 5 sites. So few sites, none of them in an alloy, make the known error itself unsure, and three of them are complex ions, which we calculated in salts of our own choice. We haven't compared this nucleus's calculated couplings with measured ones.", "Spin–orbit coupling is left out, which can move the gradients at and beside Os. In our tests it moved some heavy elements' by next to nothing, and Bi's in Bi₂Se₃ by over half.", "The gradients are those of the magnetic state, whose order, uneven filling of the orbitals or slight distortion can give a site a gradient or an asymmetry that the structure's symmetry forbids.", "The gradient at Os depends on how its open d shell is filled, which spin–orbit coupling, left out here, can change. In our tests on four salts of Fe with nearly degenerate d orbitals, the splittings were mostly 1.6 to 3 times too large.", "The remaining notes are on the crystal's structure and ground state.", "A measured crystal that otherwise matches it is reported with a distortion to a lower symmetry, which the calculated one lacks.", "Without a U, the gap in r²SCAN+rVV10 of a compound with moments on an open d shell can be several times too narrow.", "With spin–orbit coupling a gap in r²SCAN+rVV10 is usually too narrow, so it needn't be nearer the real one than the gap without.", "The magnetic orders were compared without spin–orbit coupling, which is strong on Os, and can change which is lowest.", "r²SCAN+rVV10 can choose the wrong magnetic order, or give one to a crystal that really has none."], "caution": "The crystal's structure or ground state is in some doubt; see the notes after the results.", "values": {"sites": {"Os": {"isomer_shift_mm_per_s": 0.6, "quadrupole_coupling_mm_per_s": -43.11, "Vzz_1e21_V_per_m2": -60.5, "asymmetry": 0.06, "Vzz_axis": "towards a neighbouring C", "contact_hyperfine_field_T": null}}}, "structure": {"cell": {"a": 13.989, "b": 10.606, "c": 7.234}, "sites": [["K", "8d", 0.1423, 0.001, 0.1715], ["Os", "4c", 0.1135, 0.25, 0.6854], ["C", "4c", 0.0185, 0.25, 0.513], ["O", "4c", 0.4637, 0.25, 0.1063], ["Br", "4c", 0.0041, 0.25, 0.9623], ["Br", "4c", 0.2322, 0.25, 0.4251], ["Br", "4c", 0.2586, 0.25, 0.9112], ["Br", "8d", 0.1141, 0.014, 0.6941]], "relaxed_in": "r²SCAN+rVV10", "starting_structure": "a measured one from the Crystallography Open Database"}, "ground_state": {"method": "r²SCAN+rVV10", "program": "dft", "energy_above_hull_meV_per_atom": 0, "magnetic_order": "antiferromagnetic"}, "notes_on_the_results": {"notes": ["At Os the calculation gives a contact hyperfine field of size 20.0 T.", "By Löwdin's projections in the DFT code, Os's d orbitals hold 6.62 electrons, and dxy + dx²−y² − (dxz + dyz)/2 − dz² is −0.46, with z along the axis of Vzz. These counts move charge from anions to cations, so they compare only between sites with like neighbours, and to about 0.03 electron. A positive imbalance makes Vzz more positive, but uneven p orbitals, which aren't counted, often outweigh it.", "The remaining notes are on the crystal's structure and ground state.", "The crystal's relaxation began in space group Pna2_1 with 40 atoms in the primitive cell, and ended within 0.03 Å of the higher symmetry of space group Pnma.", "The ground state's band edges weren't searched for again with spin–orbit coupling, so its gap with that may be too wide."]}, "run_times": {"this_property": ["r²SCAN+rVV10 single point with electric field gradients (40 atoms, 54 k-points, spin-polarised): 6.2 min on 16 vCPUs (Intel Xeon).", "r²SCAN+rVV10 single point (40 atoms, 54 k-points, spin-polarised): 4.7 min on 16 vCPUs (AMD EPYC).", "Together these used 2.9 vCPU-hours."]}}